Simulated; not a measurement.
{"formula": "Pu2ClF4", "space_group": "R-3m", "property": "magnetic ground state among collinear orders", "method": {"name": "r²SCAN+U (U = 1 eV on Pu)", "program": "dft", "known_error": "Our tests don't give its error for the magnetic order of a compound of Np or Pu, and it can choose the wrong order, or give one to a crystal that really has none."}, "notes": ["The moments are spins alone, and a site's is that within a sphere whose radius is about 0.4 of its atom's shortest bond.", "The values with spin–orbit coupling rest on a further run, with no atom moved and the spins started along c. All the others leave it out. A small change in an actinide's spin doesn't show that the coupling matters little.", "The polarisation is averaged over about 0.1 eV.", "The moments on plutonium are the spins alone, without the orbital moment, which opposes the spin and is usually as large or larger. The real moments on plutonium, and their order, may be quite different, and in many such metals they vanish. With five 5f electrons plutonium's real moment is about 1 μB at most, and with six it is zero, so a larger spin here doesn't mean a larger real moment."], "caution": "Some of these results are doubtful; see the notes after them.", "values": {"magnetic_order": "ferromagnetic", "kind_of_order_is_decided_in_this_method": false, "net_moment_μB_per_formula_unit": 11.0, "magnetisation_T": 1.11, "site_moments_μB": {"Pu": 4.84}, "spin_polarisation_at_fermi_level_percent": 100, "whole_band_gap_of_the_insulating_spin_eV": 6.78, "with_spin_orbit": {"sizes_of_spin_moments_μB": {"Pu": 4.68}, "net_spin_moment_μB_per_formula_unit": 10.71}, "without_it_on_the_same_k_points": {"sizes_of_spin_moments_μB": {"Pu": 4.84}, "net_spin_moment_μB_per_formula_unit": 11.0}, "list_of_orders": [{"order": "parallel spins", "energy_meV_per_magnetic_atom": 0}, {"order": "spins opposed in none of the Pu–Pu pairs at 4.10 Å, all at 4.15 Å, all at 4.91 Å, none at 6.37 Å and none at 6.49 Å", "energy_meV_per_magnetic_atom": 0.2}, {"order": "spins opposed in none of the Pu–Pu pairs at 4.10 Å, half at 4.15 Å, half at 4.91 Å, none at 6.37 Å and none at 6.49 Å", "energy_meV_per_magnetic_atom": 0.2}, {"order": "spins opposed in none of the Pu–Pu pairs at 4.10 Å, none at 4.15 Å, all at 4.91 Å, all at 6.37 Å and all at 6.49 Å", "energy_meV_per_magnetic_atom": 1.9}]}, "structure": {"cell": {"a": 4.163, "c": 23.161}, "sites": [["Pu", "6c", 0, 0, 0.2405], ["Cl", "3a", 0, 0, 0], ["F", "6c", 0, 0, 0.1364], ["F", "6c", 0, 0, 0.4206]], "relaxed_in": "r²SCAN+U (U = 1 eV on Pu)", "starting_structure": "a calculated one from the Alexandria database"}, "ground_state": {"method": "r²SCAN+U", "program": "dft", "energy_above_hull_meV_per_atom": 0}, "notes_on_the_results": {"notes": ["By their coarse meshes of k-points, the list's energies can be several meV off.", "The lowest calculated mixture of competing phases rests on the fitted energy of Pu, with which that metal's compounds can be off by 1 eV for each of its atoms. Alloys and other metal-rich compounds of Pu are left out in r²SCAN+U, and one of them might lower the mixture.", "The magnetic order is undecided, since the lowest states are too close to rank with confidence. One of them has opposed spins and no net moment, and the values are for another. The pairs that Cl bridges at over 140° are Pu–Cl–Pu at 6.45 Å (180°).", "This is the lowest state found from 12 collinear starts. The list's distances and energies, per Pu, are from rougher runs with fewer k-points, on the structure relaxed from parallel spins. With the full k-points, and relaxed only where that promised a gain, the best other state lies 0.1 meV per Pu higher. The list leaves out further states, from +2.3 up.", "In its magnetic order, a distortion strains the crystal by up to 0.9% and shifts atoms by up to 0.05 Å, which is averaged out in the structure that is given. Before that averaging, Pu has 7 F at 2.40 to 2.63 Å.", "The electrons with a U may settle in several states, and this is the lowest that a search found in this cell. A run that starts from free atoms' orbitals, with high parallel spins, ends instead in another metallic state. That lies 25 meV per atom above the lowest state that a search of the orbitals finds, with both on a starting guess that a learned potential had relaxed and DFT hadn't.", "It is a half-metal, with its gap in the minority spin.", "The crystal comes out as a metal with its U, which suits insulators: a U favours moments, and an order of charges or orbitals that would open a gap can be missed."]}}